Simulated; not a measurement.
{"formula": "EuSe2", "space_group": "I4/mcm", "property": "the band gap in LAK, TASK, mTASK or HLE17, semilocal stand-ins for a hybrid", "method": {"name": "a meta-GGA made for gaps, starting from the crystal as relaxed in r²SCAN+rVV10", "program": "VASP 6.6.1", "settings": {"functional": "LAK"}, "run_in": "LAK", "in_general": "Each meta-GGA is self-consistent on the ground state's structure and magnetic order, without spin–orbit coupling. Against measured gaps, our mean signed errors for s–p semiconductors and for insulators over 4.5 eV were: TASK +0.1 and −0.5 eV, mTASK +0.4 and +0.5, LAK −0.2 and −2.4, HLE17 −0.3 and −1.7, and r²SCAN −0.6 and −2.5. All were low for oxides with empty d shells, and TASK averaged −0.7 in oxides and fluorides. VASP gives the levels, and our own scripts find the band edges. Any check in GPAW calls Libxc through a wrapper of our own for LAK and HLE17, and makes some of its PAW files afresh.", "caveats": ["In an insulator, potentials of this kind put the f levels of Eu too near the Fermi level. So a real gap that involves them usually comes out too small, and is often missing where the shell holds electrons.", "The ground state's runs didn't search the filling of the open d or f shell, so a state of lower energy, perhaps with a gap, may have been missed."]}, "notes": ["In an insulator, potentials of this kind put the f levels of Eu too near the Fermi level. So a real gap that involves them usually comes out too small, and is often missing where the shell holds electrons."], "values": {"band_gap_in_LAK_in_eV": 0, "excess_of_the_least_direct_gap_over_the_band_gap_in_LAK_in_eV": null}, "structure": {"cell": {"a": 6.342, "c": 7.621}, "sites": [["Eu", "4a", 0, 0, 0.25], ["Se", "8h", 0.1367, 0.6367, 0]], "relaxed_in": "r²SCAN+rVV10", "starting_structure": "a calculated one from the Alexandria database"}, "notes_on_the_results": {"notes": ["Band gap in LAK, by VASP, on the structure and in the magnetic order that r²SCAN+rVV10 gave: none, as the valence and conduction bands overlap, by at least 0.13 eV. It is a half-metal, with a gap of 1.35 eV in the minority spin. It keeps the ground state's symmetry and order of moments, so a gapped state with the orbitals or the charges ordered otherwise would be missed.", "Band gap in r²SCAN+rVV10 itself, by our DFT code in the ground state: none, as the valence and conduction bands overlap, by at least 0.27 eV.", "Moments within atomic spheres in LAK: Eu 6.82 μB (r²SCAN+rVV10 has 6.79)."]}, "run_times": {"this_calculation": ["VASP, LAK ground state and band-edge search, including its r²SCAN start (6 atoms, 144 k-points, spin-polarised): 23 min on 16 vCPUs (Intel Xeon)."]}}